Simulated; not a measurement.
{"formula": "Mn3O4", "space_group": "I4_1/amd", "property": "a first look at the phonon spectrum and its stability", "method": {"name": "harmonic phonons in a learned potential, starting from the crystal as relaxed in r²SCAN+U (U = 1.7 eV on Mn)", "program": "the learned potential PET-OMat", "settings": {"potential": "PET-OMat"}, "run_in": "PET-OMat", "by_quantity": ["standard entropy: PET-OMat, harmonic, on a structure that the potential relaxed and DFT didn't, at 298 K", "heat capacity: PET-OMat, harmonic, at constant volume, on a structure that the potential relaxed and DFT didn't, at 298 K", "highest phonon at Γ without LO–TO splitting: PET-OMat, harmonic, on a structure that the potential relaxed and DFT didn't"], "in_general": "The potential, and not DFT, relaxes the crystal. Force constants come from moving each atom in a supercell. A potential has no electric fields or spins, so the LO–TO splitting is missing. In PET-MAD, 14 of 217 non-magnetic crystals known at room temperature have imaginary modes, and nine in ten of the stable ones' entropies lie within 8% of measured ones (CRC Handbook; Robie and Hemingway, 1995). The potential gives the forces, and no DFT is run. Our own scripts relax the crystal, and find the force constants and frequencies at the calculated wavevectors. phonopy interpolates, and the scripts sum over its modes."}, "notes": ["Dispersion: every mode's frequency in cm⁻¹ along three lines from Γ, in the reciprocal axes of the conventional cell, up to the wave that doubles the primitive cell. A point with * is interpolated."], "values": {"has_no_imaginary_phonon_by_a_learned_potential": true, "lowest_optical_phonon_at_Γ_(negative_if_imaginary)_by_a_learned_potential_in_cm⁻¹": 123, "highest_phonon_at_Γ_without_the_LO_shift_by_a_learned_potential_in_cm⁻¹": 603, "lowest_phonon_among_the_waves_that_double_the_cell_(negative_if_imaginary)_by_a_learned_potential_in_cm⁻¹": 78, "most_imaginary_phonon_(negative_or_0_if_there_is_none)_by_a_learned_potential_in_cm⁻¹": 0, "top_of_the_phonon_spectrum_by_a_learned_potential_in_cm⁻¹": 630, "mean_phonon_frequency_by_a_learned_potential_in_cm⁻¹": 335, "ratio_of_the_lowest_phonon_gap's_upper_edge_to_its_lower_(1_if_there_is_no_gap)_by_a_learned_potential": 1, "zero-point_energy_by_a_learned_potential_in_meV_per_atom": 62.3, "vibrational_entropy_at_298_K_by_a_learned_potential_in_J/(K·mol_of_atoms)": 19.3, "harmonic_heat_capacity_at_298_K_by_a_learned_potential_in_J/(K·mol_of_atoms)": 19.7}, "structure": {"origin_choice": 2, "cell": {"a": 5.78, "c": 9.48}, "sites": [["Mn", "4a", 0, 0.75, 0.125], ["Mn", "8d", 0, 0, 0.5], ["O", "16h", 0, 0.0277, 0.258]], "relaxed_in": "r²SCAN+U (U = 1.7 eV on Mn)", "starting_structure": "a measured one from the Crystallography Open Database"}, "notes_on_the_results": {"notes": ["Harmonic phonons in the learned potential PET-OMat, which learned PBE, from moving each atom in a supercell at least 11 Å across. The potential itself relaxed the crystal, to 11.96 Å³ per atom, and every value here is for that structure, which DFT didn't relax. The potential has no electric fields, so a polar insulator's LO–TO splitting is missing, and the top of its spectrum may be too low. PET-OMat learned the oxides and fluorides of Mn with a Hubbard U. PET-OMat takes no spins as input, and learned mostly from parallel ones.", "Stability: no mode is imaginary at the wavevectors that were calculated, and the interpolation finds none between them, though it can miss a weak instability to a uniform strain.", "At Γ the optical modes are at 123 (×2), 160 (×2), 169 (×2), 178, 182, 194, 209, 230 (×2), 264 (×2), 264, 272, 294, 323, 335, 341, 351 (×2), 370, 378, 437 (×2), 442, 446, 456 (×2), 491, 513 (×2), 561, 565 (×2), 566, 595 and 603 cm⁻¹. The whole spectrum's top is 630 cm⁻¹.", "On the zone's boundary, where a wave doubles the cell, the lowest mode at each point is 78 cm⁻¹ at q = (1/2, 0, 1/2), 96 cm⁻¹ at q = (0, 0, 1) and 110 cm⁻¹ at q = (1/2, 1/2, 0). The softest has 69% of its kinetic energy on Mn and 31% on O, and moves the atoms mostly perpendicular to c. Here q is in the reciprocal axes of the conventional cell.", "The spectrum has no gap wider than 6 cm⁻¹.", "The mean frequency is 335 cm⁻¹. By element it is 240 for Mn and 406 for O. At 298 K the root-mean-square displacement along one axis, averaged over all directions, is 0.075 Å for Mn and 0.083 Å for O.", "The zero-point energy is 62.3 meV per atom, and the vibrational free energy, with it, is 36 meV per atom at 298 K, −50 at 600 K and −220 at 1000 K. At 298 K the entropy is 19.3 and the heat capacity at constant volume 19.7 J/(K·mol of atoms), which is 79% of 3R. These leave out anharmonicity, thermal expansion and any part of the electrons or spins.", "Along (ζ, 0, 0), ζ = 0: 0 (×3), 123 (×2), 160 (×2), 169 (×2), 178, 182, 194, 209, 230 (×2), 264 (×3), 272, 294, 323, 335, 341, 351 (×2), 370, 378, 437 (×2), 442, 446, 456 (×2), 491, 513 (×2), 561, 565 (×2), 566, 595, 603; ζ = 1/2*: 76, 98, 116, 121, 123, 142, 172, 175, 183, 185, 194, 197, 212, 214, 256, 259, 262, 271, 314, 316, 321, 322, 327, 335, 362, 382, 399, 405, 411, 453, 473, 478, 503, 512, 512, 520, 537, 555, 566, 580, 594, 628; ζ = 1: 96 (×2), 100 (×2), 161 (×2), 166 (×2), 175 (×2), 182 (×2), 228 (×2), 239 (×2), 274 (×2), 311 (×2), 329 (×2), 347 (×2), 359 (×2), 436 (×2), 441 (×2), 460 (×2), 470 (×2), 506 (×2), 566 (×2), 577 (×2), 595 (×2).", "Along (ζ, ζ, 0), ζ = 0: as above; ζ = 1/4*: 67, 88, 118, 126, 150, 150, 153, 174, 183, 185, 190, 192, 195, 221, 232, 237, 272, 295, 300, 301, 314, 340, 346, 348, 350, 365, 369, 409, 425, 473, 474, 475, 485, 497, 519, 542, 549, 559, 565, 567, 591, 608; ζ = 1/2: 110 (×2), 130 (×2), 154 (×2), 176 (×2), 187 (×2), 202 (×2), 214 (×2), 252 (×2), 270 (×2), 299 (×2), 302 (×2), 355 (×2), 370 (×2), 397 (×2), 428 (×2), 508 (×2), 524 (×2), 543 (×2), 545 (×2), 571 (×2), 577 (×2).", "Along (0, 0, ζ), ζ = 0: as above; ζ = 1/2*: 54 (×2), 96, 118 (×2), 163 (×2), 170 (×2), 178, 181, 196, 217, 228 (×2), 258, 271 (×2), 290, 325, 330, 331, 333, 348 (×2), 370, 390, 439 (×2), 447, 454, 457 (×2), 485, 510 (×2), 566 (×2), 567, 572, 596, 600; ζ = 1: 96 (×2), 100 (×2), 161 (×2), 166 (×2), 175 (×2), 182 (×2), 228 (×2), 239 (×2), 274 (×2), 311 (×2), 329 (×2), 347 (×2), 359 (×2), 436 (×2), 441 (×2), 460 (×2), 470 (×2), 506 (×2), 566 (×2), 577 (×2), 595 (×2)."]}, "run_times": {"this_calculation": ["The learned potential PET-OMat, relaxation, and finite-displacement phonons in a supercell (112 atoms, 84 displacements): 56 s on 4 vCPUs (AMD EPYC).", "phonopy, phonon spectrum and thermal properties from given force constants (14 atoms): 3 s on 4 vCPUs (AMD EPYC).", "phonopy, phonon dispersion from given force constants (14 atoms): 2 s on 4 vCPUs (AMD EPYC).", "Together these used 4.1 vCPU-minutes."]}}